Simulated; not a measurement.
{"formula": "KIn2Sn2Br7", "space_group": "Imm2", "property": "effective masses", "method": {"name": "r²SCAN+rVV10 without spin–orbit coupling or phonons, as the bare bands' conductivity masses, averaged over each edge's carriers at 300 K", "program": "The DFT code and BoltzTraP2 26.3.1", "known_error": "In our tests against HSE06 with spin–orbit coupling, r²SCAN's mean masses were 8% off for the electrons of 12 semiconductors and 13% off for the holes of nine, which were mostly too light."}, "notes": ["A carrier's mass is the harmonic mean over directions.", "The distance to the next band is the least at one k-point, among the states within 0.1 eV of the edge.", "Spin–orbit coupling on its heavy atoms can change the masses markedly.", "Values are capped at 50 mₑ. A heavier mass is only rough, and the interpolation's noise can make it far too light.", "Coordinates of k are in the reciprocal axes of the conventional cell.", "The remaining notes are on the crystal's structure and ground state.", "The gap of a halide in r²SCAN+rVV10 is typically 25 to 35% too narrow, by our tests.", "With spin–orbit coupling a gap in r²SCAN+rVV10 is usually too narrow, so it needn't be nearer the real one than the gap without."], "structure": {"cell": {"a": 5.749, "b": 23.985, "c": 6.373}, "sites": [["K", "2a", 0, 0, 0], ["In", "4d", 0, 0.2917, 0.519], ["Sn", "4d", 0, 0.3849, 0.9097], ["Br", "2b", 0, 0.5, 0.7986], ["Br", "4d", 0, 0.1134, 0.3624], ["Br", "4d", 0, 0.2635, 0.0645], ["Br", "4d", 0, 0.415, 0.3182]], "relaxed_in": "r²SCAN+rVV10", "starting_structure": "a calculated one from the Alexandria database"}, "values": {"electron_mass_mₑ": 0.7, "electron_masses_by_direction_mₑ": {"along a": 0.38, "along b": 1.2, "along c": 1.3}, "electron_density_of_states_mass_mₑ": 1.3, "effective_density_of_conduction_states_at_300_K_per_cm3": 3.7e+19, "conduction_bottom_at": "zone-boundary point k = (0.5, 0.5, 0.5)", "distance_to_the_next_conduction_band_eV": 0.02, "hole_mass_mₑ": 0.49, "hole_masses_by_direction_mₑ": {"along a": 0.17, "along c": 5.4, "along b": "over 50"}, "hole_density_of_states_mass_mₑ": 2.4, "effective_density_of_valence_states_at_300_K_per_cm3": 9.4e+19, "valence_top_at": "zone-boundary point k = (0.5, 0.5, 0.5)", "distance_to_the_next_valence_band_eV": 0.16}, "ground_state": {"method": "r²SCAN+rVV10", "program": "dft", "energy_above_hull_meV_per_atom": 89, "magnetic_order": "none"}, "notes_on_the_results": {"notes": ["Holes, whose edge lies at the zone-boundary point k = (0.5, 0.5, 0.5): 0.17 mₑ along a, 5.38 along c and 260 along b, with a harmonic mean of 0.49. Their density-of-states mass, with all bands and valleys, is 2.41 mₑ. At the edge's own wavevector, the next band lies 0.17 eV lower. Among the states within 0.1 eV of the edge, that vertical distance falls to about 0.16 eV."]}, "run_times": {"this_property": ["r²SCAN+rVV10 single point with band energies, 6 runs (12 atoms, 25 k-points): from 10 s (bands at 32 k-points) to 40 s (bands at 320 k-points) on 16 vCPUs, summing to 2.4 min.", "r²SCAN+rVV10 single point with band energies (12 atoms, 25 k-points, bands at 1 k-point): 13 s on 4 vCPUs (Intel Xeon).", "BoltzTraP2, band interpolation and Boltzmann transport (12 atoms, 6 bands, 681 irreducible k-points): 14 s on 4 vCPUs (AMD EPYC).", "Together these used 40 vCPU-minutes."]}}